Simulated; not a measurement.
{"formula": "Y2ZnS4", "space_group": "Pnma", "property": "point defect", "of": {"defect": "Y vacancy", "site": ["Y", "4c", 0.2336, 0.25, 0.4947]}, "method": {"name": "r²SCAN supercell at one k-point, searched from several starting structures in PBEsol, corrected for its size, and set against HSE06's band edges", "program": "VASP 6.6.1, with our DFT code for the band edges and the permittivity, and pydefect 0.10.1 for the correction", "known_error": "This sort of defect wasn't checked systematically, but donors' levels deeper than 0.1 eV were 0.4 eV from measured ones on average, and anion vacancies' 0.6 eV, and localised holes were up to 0.8 eV too deep; formation energies were 0.5 eV off for Schottky and Frenkel pairs, nearly all in halides, and a like calculation of neutral oxygen vacancies was 0.8 eV off."}, "notes": ["At a charge of −1 or above, the vacancy's holes can bond the anions around it in many ways. So further starting structures brought those anions together, or moved one towards the empty site. The most promising new structures, if any, were also relaxed in r²SCAN, and count where it finds them clearly lower. A still lower one isn't ruled out.", "The remaining notes are on the crystal's structure and ground state.", "The gap in r²SCAN is typically 20 to 30% too narrow, by our tests."], "caution": "Some of these results are doubtful; see the notes after them.", "structure": {"cell": {"a": 13.518, "b": 7.892, "c": 6.306}, "sites": [["Y", "4a", 0, 0, 0], ["Y", "4c", 0.2336, 0.25, 0.4947], ["Zn", "4c", 0.4081, 0.25, 0.912], ["S", "4c", 0.0687, 0.25, 0.7414], ["S", "4c", 0.4096, 0.25, 0.2738], ["S", "8d", 0.1679, 0.5158, 0.2463]], "relaxed_in": "r²SCAN", "starting_structure": "a calculated one from the Materials Project"}, "values": {"host_band_gap_eV": 3.38, "stable_charges": null, "transition_levels": [{"charges": "+3/+2", "above_valence_band_eV": null, "below_conduction_band_eV": null}, {"charges": "+2/+1", "above_valence_band_eV": null, "below_conduction_band_eV": null}, {"charges": "+1/-2", "above_valence_band_eV": 1.19, "below_conduction_band_eV": 2.19}, {"charges": "-2/-3", "above_valence_band_eV": 1.46, "below_conduction_band_eV": 1.93, "kind": "hole localised at the defect"}], "formation_energy_with_fermi_level_at_valence_band_top_eV": {"+3": 1.49, "+2": null, "+1": 2.17, "0": 3.68, "-1": 4.85, "-2": 5.74, "-3": 7.2}, "formation_energy_with_fermi_level_in_mid_gap_eV": 2.12, "growth_for_these_energies": {"favours_the_defect": "most", "chemical_potentials_from_elements_at_0_K_eV": {"Y": -6.02}, "in_equilibrium_with": ["the phases into which the crystal would decompose, in its place", "elemental S", "solid Y₂S₃ (structure by analogy)"]}, "opposite_growth": {"chemical_potentials_from_elements_at_0_K_eV": {"Y": -3.08}, "in_equilibrium_with": ["the phases into which the crystal would decompose, in its place", "elemental Zn", "solid Y₂S₃ (structure by analogy)", "solid ZnS from the Materials Project"], "adds_to_formation_energy_eV": 2.94}, "unpaired_electrons": {"+3": 0, "+1": 0, "-2": 1, "-3": 0}, "capture_of_a_carrier": {"charge_before": 1, "captures": "electron", "zero_phonon_line_eV": 1.88, "relaxation_energy_eV": 1.33, "mean_phonon_energy_meV": 23, "huang_rhys_factor": 58.0, "classical_barrier_to_nonradiative_capture_eV": 0.06, "emission_peak_if_radiative_eV": null, "emission_width_at_300_K_eV": null}}, "ground_state": {"method": "r²SCAN", "program": "our DFT code", "energy_above_hull_meV_per_atom": 17, "magnetic_order": "none"}, "notes_on_the_results": {"notes": ["Charges from +3 to −3 were calculated, in a supercell of 56 atoms whose images lie 10.1 Å apart. There, at one mean-value k-point, away from Γ, VASP relaxed 59 defect structures with PBEsol, and then, with r²SCAN, the best at each charge that the defect held. A relaxation stops, often at its first step in the second functional, once it is predicted to gain under 4 meV more in the first or 8 meV in the second, and that gain is counted. One that runs out of steps may have up to 50 meV left. The size correction (after Kumagai and Oba) uses a static permittivity of 11.8 to 14.0 by axis. Of two sites it is on the one that is lowest at a charge of −3, by 0.19 eV in PBEsol. Its other charges were started only there, and on another site its levels may differ.", "Aligned by the mean electrostatic potential, HSE06's valence-band top lies 0.39 eV below r²SCAN's, and its conduction-band bottom 0.21 eV above r²SCAN's, whose gap is 2.78 eV with the supercell's settings. Unless it is said below, a deep level stays put while those edges move, so its depth changes by that edge's shift.", "The level (+2/+1) isn't settled: at a charge of +2, its electron might trap itself in so polar a crystal, and no distortion that would trap it was calculated. Whatever that state's energy, the charges +3 and +1 cross 0.34 eV above the valence-band top and 3.04 eV below the conduction-band bottom. The charge of +1 may not be stable at all, since the state at a charge of +2 may lie lower. The level (+1/−2) takes more than one electron at once (negative U), and there the charge 0 lies 0.32 eV higher and −1 lies 0.30 eV higher. At the level (−2/−3) the hole is localised on a single S (one with 2 Y and 1 Zn neighbours). Its energy is taken from the orbital that it empties, in the distorted cell with that orbital filled, since r²SCAN would spread it out, and moves with the valence-band top from r²SCAN to HSE06.", "At a charge of −3, its 6 nearest S (at first 2.72 to 2.78 Å away) move by up to 0.2 Å outwards. At a charge of +1, one S atom nearby moves 2.4 Å, into the empty site, and then has 2 S at 2.09 to 2.14 Å. At a charge of +3, one S atom nearby moves 3.2 Å, into the empty site, and then has 3 S at 1.98 to 2.34 Å. At a charge of −2 the defect has the localised hole. 70% of its orbital is on one S. The S's bond to Zn, of 2.30 Å, lengthens by 0.06 Å, and its 2 bonds to Y, of 2.64 to 2.67 Å, lengthen by 0.19 Å.", "At a charge of −1 it or the atoms near it can rearrange, but the best such structure that was found misses being stable by 0.30 eV where it comes nearest: one S atom nearby moves 2.5 Å, and then has 1 S at 2.07 Å.", "These energies put the crystal 17 meV per atom above its competing phases of other formulas, which is within the functional's error, so it is taken as level with them, which narrows the chemical potentials' range or fixes them.", "At a charge of +1 the defect can capture an electron from the conduction-band bottom, which frees 1.88 eV. The atoms then move, by 7.1 amu^½ Å in mass-weighted distance, and give 1.33 eV to phonons, so the emission peaks at 0.55 eV. Of that relaxation, 0.16 eV is the correction for the cell's size, mostly for the ions' polarisation beyond it. The motion and its forces are only those within the cell. By the forces that set off that motion, the phonons' mean energy is 23 meV, and so the Huang–Rhys factor is 58. That makes the band 0.41 eV wide at half its height in the cold, and 0.64 eV at 300 K. The two states' parabolas cross 0.06 eV up, which is the classical barrier to capture without light. Any error in HSE06's gap passes into these energies. This capture is at the level (+1/0), 1.51 eV above the valence-band top and 1.88 eV below the conduction-band bottom. That isn't among the levels above, since the state at a charge of 0 misses being stable by 0.32 eV where it comes nearest. In that state, with one unpaired electron and 69% of the atoms' spin on two S, one S atom nearby moves 2.2 Å towards the site, and then has 1 S at 2.05 Å. Stiff modes rule the phonons' mean energy, so the Huang–Rhys factor is a lower bound. By these energies so much of what the capture frees goes to phonons that it would hardly give light, so its peak and width are only for information. In our tests in GaN, this method's emission peaks were 0.15 to 0.9 eV too low.", "These further numbers aren't settled. A state at a charge of +2 isn't counted, since this method can't put a further, loosely held hole on the same footing as the trapped first one. If it is counted, then by r²SCAN's own states, at +3, +2, +1, 0, −1, −2 and −3, without the trapped one, (+3/+2) lies 0.26 eV above the valence-band top, and (+2/+1) lies 0.42 eV above the valence-band top.", "There is only a bound on the energy at a charge of +2, so the levels on either side aren't settled. With the Fermi level at the valence-band top, Zn on Y's site and a distant vacancy of Zn together cost 0.8 eV less, so there this vacancy may turn into such a pair.", "These numbers aren't settled, and are only for information. The charges that came out stable are +3, +1, −2 and −3. With the Fermi level at the valence-band top, the formation energy came out at 4.62 eV or less at a charge of +2. A bound isn't a run's energy, but that of the next charge with a weakly bound carrier added. Counted from the valence-band top, the runs put the level (+3/+1) at 0.34 eV.", "With the Fermi level less than 0.98 eV below the conduction-band bottom its energy is below zero, so it would form until it had pushed the Fermi level back.", "The size correction reaches 1.8 eV, so the energy at a charge of −3 is less sure. At a charge of +3 it has in effect become S on Y's site beside a vacancy of S. No barrier to that change was calculated, so a plain vacancy may persist, with other levels. Only the nearest neighbours are listed, so longer bonds may be left out. HSE06 often makes so wide a gap too narrow, by a few tenths of an eV or, in the widest, by over 2 eV, so levels may lie further from one edge or both than is given, and one just inside the true gap may be missed. The edges' error also passes into the formation energies of charged states, and of those with a shallow or localised carrier.", "The remaining notes are on the crystal's structure and ground state.", "Learned potentials relaxed some other structures of this formula and put them higher, and DFT didn't calculate them, so one may still be lower."]}, "run_times": {"this_property": ["Our DFT code, r²SCAN single point (28 atoms, 18 k-points): 12 s on 4 vCPUs (AMD EPYC 9R45).", "Our DFT code, HSE06 single point (28 atoms, 18 k-points): 1.9 min on 32 vCPUs (AMD EPYC).", "Our DFT code, r²SCAN single point with band energies (28 atoms, 32 k-points, bands at 4 k-points): 35 s on 4 vCPUs (Intel Xeon 6975P-C).", "Our DFT code, r²SCAN DFPT Γ-point phonons, permittivity and Born charges with their ground state (28 atoms, 24 k-points, further k-points of its own for the field's response): 6.5 min on 16 vCPUs (AMD EPYC).", "pydefect, finite-size charge corrections, 72 runs: 2 to 4 s each on 4 vCPUs, summing to 2.6 min.", "Its runs, timed or not, include those on the perfect crystal, and any on an element, but not those behind its hull of competing phases."]}}